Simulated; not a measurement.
{"formula": "Gd2Ni12As7", "space_group": "P-6", "property": "plasma frequency and Fermi velocity", "method": {"name": "r²SCAN", "program": "The DFT code and BoltzTraP2 26.3.1", "known_error": "In our tests on 28 metals, its plasma frequencies missed the measured ones by 13% in the median and were mostly too high, most of all in the magnets Fe and FeSn, at 1.7 and 2.6 times the measured."}, "notes": ["BoltzTraP2 interpolated the bands from 234 irreducible k-points. The sums over the Fermi surface are at 300 K, without spin–orbit coupling. The plasma frequency is Drude's, unscreened. All electrons are taken to have one mean free path λ, which isn't calculated. Correlations that make electrons heavier are left out.", "These are the figures of the magnetic order that is given, and can change much with that order.", "The remaining notes are on the crystal's structure and ground state.", "r²SCAN can choose the wrong magnetic order in a metal."], "caution": "The crystal's structure or ground state is in some doubt; see the notes after the results.", "structure": {"cell": {"a": 9.299, "c": 3.827}, "sites": [["Gd", "1a", 0, 0, 0], ["Gd", "1d", "1/3", "2/3", 0.5], ["Ni", "3j", 0.1027, 0.3912, 0], ["Ni", "3j", 0.3882, 0.2049, 0], ["Ni", "3k", 0.0426, 0.7585, 0.5], ["Ni", "3k", 0.554, 0.1251, 0.5], ["As", "1e", "2/3", "1/3", 0], ["As", "3j", 0.0702, 0.6235, 0], ["As", "3k", 0.2626, 0.0352, 0.5]], "relaxed_in": "r²SCAN", "starting_structure": "a calculated one from the Open Quantum Materials Database"}, "values": {"plasma_frequency_eV": 1.99, "rms_fermi_velocity_1e5_m_per_s": 2.03, "resistivity_times_mean_free_path_1e-16_ohm_m2": 27.8, "lowest_plasma_frequency_eV": 1.36, "highest_plasma_frequency_eV": 2.87, "resistivity_times_mean_free_path_along_best_axis_1e-16_ohm_m2": 14.6, "resistivity_times_mean_free_path_along_worst_axis_1e-16_ohm_m2": 51.0, "spin_polarisation_of_current_percent": -4}, "ground_state": {"method": "r²SCAN", "program": "dft", "energy_above_hull_meV_per_atom": 0, "magnetic_order": "ferrimagnetic", "kind_of_order_is_decided_in_this_method": false}, "notes_on_the_results": {"notes": ["The plasma frequency is 1.36 eV in the ab plane and 2.87 along c, with a root mean square of 1.99.", "The resistivity times λ is 51.0 × 10⁻¹⁶ Ω m² in the ab plane and 14.6 along c, with a harmonic mean of 27.8.", "The mean plasma frequency is 1.38 eV for the majority spin and 1.44 eV for the minority spin, which add in squares. In these sums the two spins have 0.24 and 0.26 states per eV and atom, with root-mean-square velocities of 2.03 and 2.03 × 10⁵ m/s. With one relaxation time, the current's spin polarisation is 4%, in favour of the minority spin.", "The remaining notes are on the crystal's structure and ground state.", "The magnetic order is undecided, since the lowest states are too close to rank with confidence. Its opposed Gd moments are equal, as in an antiferromagnet, and it counts as ferrimagnetic only because no symmetry relates their sites."]}, "run_times": {"this_property": ["r²SCAN single point with band energies, 7 runs (21 atoms, 468 k-points, spin-polarised): from 90 s to 4.6 min (both of those: bands at 160 k-points) on 16 vCPUs, summing to 19 min.", "BoltzTraP2, band interpolation and Boltzmann transport, 3 runs (21 atoms): from 5 s (18 bands, 35 irreducible k-points) to 7 s (20 bands, 234 irreducible k-points) on 4 vCPUs (Intel Xeon), summing to 17 s.", "Together these used 5.2 vCPU-hours."]}}